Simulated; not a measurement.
{"fragment": "Ta(CH3C(CH2)CH3)Cl4", "formula": "TaC4H8Cl4", "face": "Al₃Ta(110)", "about": "Part of a network of reactions for the thermal atomic layer deposition of Al3Ta on itself. The slab was cut from the crystal at rev-vdW-DF2's lattice (a = 3.846, c = 8.550 Å), and is 8.1 Å thick, with its lowest 57% of atoms held and Al outermost. In rev-vdW-DF2 it had the lowest surface energy of 23 endings of 9 low-index faces that aren't polar, each in its smallest cell, at chemical potentials midway between those of the film's equilibria with its two neighbouring solids. In rev-vdW-DF2's tests of this slab with Cl, CO and an adatom, a finer k-mesh than the energies' moved an energy of adsorption by up to 0.01 eV (0.7%), a wider cell (where the site was the same) by 0.01 eV (0.6%), and more held layers by 0.04 eV (2.3%), where the percentages are of those energies' mean size.", "method": "Plane-wave PAW DFT. rev-vdW-DF2 made the structures and vibrations, from starts that learned potentials proposed, and r²SCAN+rVV10, optB88-vdW and RPBE are single points on those structures. optB88-vdW is close kin to rev-vdW-DF2, so their agreement shows little, and RPBE has no dispersion, so it binds large fragments too weakly. A star marks what is adsorbed. Each fragment is alone in its cell on a clean face, where a film that grows is crowded and rough. Energies are electronic, with no zero-point energy unless they say so. The slab is Al66Ta18, with its lowest 48 atoms held, in a cell of 1.40 nm² by 27.5 Å, with a dipole correction. Its k-mesh is 2×2 shifted for structures and 3×3 for energies, which are extrapolated from a Gaussian smearing of 0.2 eV. Each energy had a search for lower electronic states. rev-vdW-DF2's also tested for a magnet, and the other methods have spin only where it found one. Free molecules and solids were relaxed in rev-vdW-DF2 too, in cells and meshes of their own, and each method has one cutoff for them and the slab. Atoms count as bonded within 1.22 times the sum of their covalent radii plus 0.1 Å, and hollows of different stacking aren't told apart. Wavenumbers are with the slab held still, so by the reduced mass the stretch of a bond to one of its atoms is too low, by up to about half where that atom is much the lighter.", "search": "The learned potential PET-MAD relaxed 112 starts, which were made by docking it at random sites. It then tried 96 changes to the lowest. Another learned potential relaxed 144 more starts. DFT relaxed 5 of the proposed structures.", "known_errors": ["Against 9 binding energies of H, O and small molecules on Ru, Rh and Ir, derived from measurements, the mean absolute error was 0.33 eV (29% of the mean size) in rev-vdW-DF2, 0.49 (43%) in r²SCAN+rVV10, 0.33 (29%) in optB88-vdW and 0.29 (25%) in RPBE. In rev-vdW-DF2, all of them were too strong. RPBE's error is mostly that of NH₃ and two alkanes, which it binds too weakly or not at all. In rev-vdW-DF2, 7 differences between them of over 0.2 eV (0.61 on average) were 25% off, and 100% had the right sign. So rev-vdW-DF2 missed our pass mark (0.2 eV and 25%, with differences under 50% off and 85% right in sign). Trends between faces are barely tested. No measured case had a halogen, a precursor or a large ligand, or was on Mo or a compound.", "In all 26 whole reactions that were checked against tabulated enthalpies (of metal halides, carbonyls and RuO₄), all four methods put the way from the gaseous precursor to the film too far uphill, by a mean 1.6 to 1.9 eV a molecule (47% to 57% of the mean size). Their spread doesn't show this error, and how it's shared among the steps is unknown.", "A random 75 early fragments were searched again, about three times as hard and from another seed. In rev-vdW-DF2 that found a state over 0.1 eV lower (3% of a mean formation energy) in 6 of them, by at most 0.8 eV. The larger ones among them had had about 50 to 65 starts on PET-MAD, where later ones have 112."], "first_starts_that_became_something_else_on_PET-MAD": {"Ta(CH3C(CH2)CH3)Cl3* + Cl*": 25, "Ta(CH3C(CH2)CH3)Cl2* + 2 Cl*": 5, "TaCl4* + CH3C(CH2)CH3*": 2}, "formation_energy_eV": {"reaction": "Ta(solid) + 4 CH4(g) + 4 HCl(g) → Ta(CH3C(CH2)CH3)Cl4* + 6 H2(g)", "rev-vdW-DF2": -1.97, "r²SCAN+rVV10": -1.92, "optB88-vdW": -2.42, "RPBE": 0.29, "range": "2.71 eV, 164% of their mean size (0.50 eV without RPBE)", "signs": "differ, but only by RPBE's"}, "in_rev-vdW-DF2": {"bonded": "Cl to 1 Al (×4)", "bonds_to_the_slab_Å": {"Cl14–Al(s)": [2.6], "Cl15–Al(s)": [2.64], "Cl16–Al(s)": [2.35], "Cl17–Al(s)": [2.37]}, "own_bonds_Å": {"Ta1–C2": 2.17, "Ta1–C5": 2.22, "C2–C5": 1.46, "C5–C6": 1.52, "C5–C10": 1.52, "Ta1–Cl14": 2.4, "Ta1–Cl15": 2.39, "Ta1–Cl16": 2.52, "Ta1–Cl17": 2.49}, "bader_charge_e": -1.34, "bader_charges_e": {"Ta1": 1.97, "C2": -0.31, "C5": -0.21, "C6": 0.03, "C10": 0.03, "Cl14": -0.69, "Cl15": -0.68, "Cl16": -0.76, "Cl17": -0.75}, "work_function_eV": {"clean": 4.01, "with_it": 4.17}, "largest_move_of_a_slab_atom_Å": 0.11, "poses_and_their_eV_above_it_on_the_structures_mesh": [["Cl to 1 Al (×4)", 0.0], ["Ta to 2 Al; C to 1 Al; Cl to 1 Al (×3)", 0.3]], "structure_Å": "Ta1 0.00 0.00 2.81; C2 0.51 -0.54 4.85; H3 1.54 -0.31 5.12; H4 0.22 -1.57 5.10; C5 -0.50 0.51 4.91; C6 -1.90 0.16 5.39; H7 -2.17 -0.88 5.15; H8 -1.94 0.27 6.49; H9 -2.66 0.82 4.96; C10 -0.07 1.88 5.41; H11 -0.16 1.90 6.52; H12 -0.72 2.69 5.02; H13 0.97 2.12 5.16; Cl14 -1.74 -1.63 2.58; Cl15 1.79 1.57 2.59; Cl16 1.60 -1.90 2.44; Cl17 -1.60 1.88 2.44; Al(s) -1.37 -2.09 0.04; Al(s) 1.38 2.08 0.04; Al(s) 1.37 -2.11 0.11; Al(s) -1.37 2.10 0.10"}, "doubts": ["Some of these results are doubtful; see the notes after them."], "notes_on_the_results": {"doubts": ["In DFT 1 of its 5 starts didn't stay whole, and the lowest of those became TaCl3* + CH3C(CH2)CH3* + Cl*, so this minimum may be a high and short-lived one, whose energy is no guide to how strongly the face binds it."]}, "run_times": ["a search for a fragment's poses with the learned potential PET-MAD (101 atoms): 811 s on 16 vCPUs (AMD EPYC).", "relaxations with a learned potential, and not DFT (101 atoms): 40 s on one shared H100.", "rev-vdW-DF2 relaxation of a slab, 6 runs (84 to 101 atoms): 35 to 1,333 s each on 16 vCPUs (AMD EPYC, Intel Xeon).", "rev-vdW-DF2 single point on a slab, with a search for lower electronic states, 3 runs (84 to 101 atoms): 17 to 304 s each on 16 vCPUs (AMD EPYC).", "r²SCAN+rVV10 single point on a slab, with a search for lower electronic states, 2 runs (84 to 101 atoms): 101 to 250 s each on 16 vCPUs (AMD EPYC, Intel Xeon).", "optB88-vdW single point on a slab, with a search for lower electronic states, 2 runs (84 to 101 atoms): 38 to 87 s each on 16 vCPUs (AMD EPYC).", "RPBE single point on a slab, with a search for lower electronic states, 2 runs (84 to 101 atoms): 43 to 57 s each on 16 vCPUs (AMD EPYC).", "rev-vdW-DF2 force constants of an adsorbate by finite differences in the DFT code, 3 runs (101 atoms): 747 to 1,750 s each on 16 vCPUs (AMD EPYC, Intel Xeon)."]}